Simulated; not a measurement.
{"formula": "Cs2AgBiCl6", "space_group": "Fm-3m", "property": "relaxed structure and formation energy", "method": {"name": "r²SCAN+rVV10", "program": "dft", "known_error": "On compounds with a large volume per atom in our tests, it missed measured formation enthalpies by 0.06 eV per atom and volumes by 1.7% on average. Its competing phases and elements may have used any of our builds. Put on one zero, their energies agreed within 0.13 meV per atom in nine of ten, but about one magnetic run in fifty ended in another state."}, "notes": ["A learned potential took the relaxation's first steps, and DFT finished it. No distortion of lower symmetry was looked for, except any that an order of spins or orbitals brings, so the crystal may be unstable against one.", "The values with spin–orbit coupling rest on a further run, with no atom moved. All the others leave it out. In our tests on four compounds of Pb, formation energies lay 0.12 eV per atom below measured enthalpies on average without the coupling, and 0.03 below with it.", "The hull is built from a list of measured and predicted phases of these elements, in the same method. Most of those were relaxed by a learned potential and then loosely by DFT, which in a few left the potential's cell as it was.", "In our tests the cohesive energies of 22 transition metals missed by 0.4 eV per atom on average, and a compound carries its elements' errors in proportion.", "Without spin–orbit coupling, which lowers free atoms of Tl, Pb, Bi and Po, the cohesive energy is too high.", "The formation energy is relative to bcc Cs, fcc Ag, rhombohedral Bi and Cl₂ molecules.", "Our list of phases has no other structure of this formula, so none was compared.", "r²SCAN+rVV10 puts Cu's and Ag's filled d levels too high, so such a compound's gap is typically 1 to 2 eV too narrow, and can close.", "With spin–orbit coupling a gap in r²SCAN+rVV10 is usually too narrow, so it needn't be nearer the real one than the gap without."], "structure": {"cell": {"a": 10.719}, "sites": [["Cs", "8c", 0.25, 0.25, 0.25], ["Ag", "4a", 0, 0, 0], ["Bi", "4b", 0.5, 0.5, 0.5], ["Cl", "24e", 0.2486, 0, 0]], "relaxed_in": "r²SCAN+rVV10", "before_relaxation": {"source": "a measured one from the Crystallography Open Database", "space_group": "Fm-3m", "cell": {"a": 10.793}, "sites": [["Cs", "8c", 0.25, 0.25, 0.25], ["Ag", "4a", 0, 0, 0], ["Bi", "4b", 0.5, 0.5, 0.5], ["Cl", "24e", 0.2522, 0, 0]]}}, "values": {"formation_energy_eV_per_atom": -1.65, "energy_above_hull_meV_per_atom": 0, "cohesive_energy_eV_per_atom": 3.16, "band_gap_eV": 2.13, "gap_is_direct": false, "least_direct_gap_eV": 3.16, "density_g_per_cm3": 4.29, "volume_Å3_per_atom": 30.79, "magnetic_order": "none", "formation_energy_with_spin_orbit_eV_per_atom": -1.609, "band_gap_with_spin_orbit_eV": 1.7, "least_direct_gap_with_spin_orbit_eV": 2.17, "dimensions_of_bonding": 3, "is_polar": false, "nearest_neighbours_Å": {"Ag–Cl": 2.66, "Bi–Cl": 2.7, "Cs–Cl": 3.79}, "neighbours": {"Cs": "12 Cl at 3.79 Å [CsCl₁₂ cuboctahedron]", "Ag": "6 Cl at 2.66 Å [AgCl₆ octahedron]", "Bi": "6 Cl at 2.70 Å [BiCl₆ octahedron]", "Cl": "1 Ag at 2.66 Å, 1 Bi at 2.70 Å (Ag–Cl–Bi 180°) and 4 Cs at 3.79 Å"}, "lowest_mixture_of_other_formulas": [{"formula": "Cs3Bi2Cl9", "space_group": "Pnma", "share_of_atoms": 0.467, "formation_energy_eV_per_atom": -1.798, "structure_is_from": "the Materials Project"}, {"formula": "Cs3BiCl6", "space_group": "P4_2/m", "share_of_atoms": 0.333, "formation_energy_eV_per_atom": -1.982, "structure_is_from": "our own calculations"}, {"formula": "AgCl", "space_group": "Fm-3m", "share_of_atoms": 0.2, "formation_energy_eV_per_atom": -0.673, "structure_is_from": "the Materials Project"}], "energy_above_that_mixture_meV_per_atom": -16}, "measured": ["Measured at an unlisted temperature: a = 10.793 Å (Gao et al., RSC Advances, 2024; COD 7249637). The relaxed volume is 2.0% smaller. In the measured cell, the relaxed fractional coordinates put every atom within 0.04 Å of its measured place.", "The measured optical gap is 2.77 eV, at an unstated temperature, taken here to be of the form with space group Fm-3m (Gray et al., Journal of Materials Chemistry C, 2019).", "Another published value of the optical gap is 2.5 eV, from a Tauc plot for an indirect gap, at an unstated temperature, by diffuse reflectance, on a single crystal, taken here to be of the form with space group Fm-3m (Choudhary et al., Scientific Reports, 2025).", "The measured highest Raman-active phonon that isn't an LO mode is 280 cm⁻¹, by Raman spectroscopy, on a single crystal (Choudhary et al., Scientific Reports, 2025).", "The measured elastic constants are C₁₁ = 42.8 GPa, C₁₂ = 21.2 ± 1 GPa and C₄₄ = 8.6 ± 1 GPa, at 293 K, by Brillouin light scattering, on a single crystal (Horiachyi et al., arXiv:2603.08319, 2026).", "Measured: band gap 2.77 eV (double perovskite).", "Measured: band gap 2.77 eV (cubic double perovskite, powder, optical absorption).", "Measured: volume 31.43 Å³/atom (293 K, diffraction)."], "notes_on_the_results": {"notes": ["Through its 6 Cl, Ag shares corners with 6 Bi. Through its 6 Cl, Bi shares corners with 6 Ag. That count leaves out Cs.", "The relaxed crystal is itself among the listed phases, one from the Materials Project, and the Materials Project or the COD lists a sample in its space group.", "No moments survive from a start with parallel spins.", "The band gap is indirect, from X to L. The least direct gap lies at a point near k = (0.78, 0.44, 0.22). Here k is in the reciprocal axes of the conventional cell."]}, "run_times": {"relaxation_and_ground_state": ["r²SCAN+rVV10 single point, 3 runs (10 atoms): from 5 s (3×3×3 k-mesh) to 9 s (5×5×5 k-mesh) on 4 vCPUs (Intel Xeon), summing to 22 s.", "r²SCAN+rVV10 relaxation (10 atoms, 3×3×3 k-mesh, 5 steps): 10 s on 4 vCPUs (Intel Xeon).", "r²SCAN+rVV10 single point with band energies, 2 runs (10 atoms, 3×3×3 k-mesh): 7 s (bands at 14 k-points) and 9 s (bands at 22 k-points) on 4 vCPUs (Intel Xeon).", "r²SCAN+rVV10+SOC single point with band energies, 2 runs (10 atoms, 3×3×3 k-mesh): 12 s (bands at 7 k-points) and 16 s (with a search for the band edges over many further k-points) on 16 vCPUs.", "Together these used 11 vCPU-minutes."]}}